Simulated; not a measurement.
{"formula": "Ti3O5", "space_group": "C2/c", "property": "surface energy and work function", "of": {"face": "(1 1 -2)", "termination": "O, with O at 0.68 Å beneath it as cut"}, "method": {"name": "r²SCAN on a slab", "program": "dft"}, "notes": ["The cut isn't flat, but goes round some atoms.", "The cut breaks 17.1 Ti–O (1.98 to 2.20 Å) bonds per nm², for the two new faces together.", "The slab is bare and stoichiometric. A learned potential (PET-OMat) chose its cut and starting positions, from which r²SCAN relaxed it.", "The remaining notes are on the crystal's structure and ground state.", "Without a U, r²SCAN can turn an insulating oxide or halide with moments into a metal.", "r²SCAN can give a metal moments that are too large, or that the real one lacks, and can choose the wrong order."], "caution": "Some of these results are doubtful; see the notes after them.", "values": {"surface_energy_J_per_m2": null, "work_function_eV": null}, "structure": {"cell": {"a": 10.21, "b": 5.041, "c": 7.144, "beta": 111.62}, "sites": [["Ti", "4a", 0, 0, 0], ["Ti", "8f", 0.1307, 0.494, 0.2191], ["O", "4e", 0, 0.1936, 0.25], ["O", "8f", 0.0804, 0.3423, 0.9422], ["O", "8f", 0.1895, 0.1542, 0.6563]], "relaxed_in": "r²SCAN", "starting_structure": "a measured one from the Crystallography Open Database", "slab": {"atoms": 64, "thickness_A": 11.7, "surface_cell": {"a": 5.69, "b": 10.36, "gamma": 96.3}}}, "ground_state": {"method": "r²SCAN", "program": "dft", "energy_above_hull_meV_per_atom": 7, "magnetic_order": "ferromagnetic"}, "notes_on_the_results": {"notes": ["The slab, or the cell that it's set against, may not have kept the crystal's state of spins and orbitals. More than 3.5 Å below the face, neighbouring atoms move 0.5 Å against each other as the slab relaxes, so it may no longer be a piece of this crystal. So its figures are unreliable, and none is given as a value.", "In r²SCAN+U (U = 1.4 eV on Ti) the crystal has a gap of 0.10 eV. Here it's relaxed and cut without the U, since our slabs can't be started from the orbitals that it fills with one. The slab's d or f electrons may still have settled in other orbitals than the crystal's, which isn't checked directly."], "on_the_method": {"known_error": "None applies, since it gives no value."}}, "run_times": {"this_property": ["The learned potential PET-OMat, first guess at the structure, which DFT may not use (16 atoms): 9 s on 4 vCPUs (AMD EPYC).", "The learned potential PET-OMat, screening and relaxations of candidate slabs, 5 runs: from 9 s (at most 96 atoms) to 7.8 min (at most 96 atoms, 16 faces) on 16 vCPUs (AMD EPYC), summing to 16 min.", "r²SCAN relaxation in a fixed cell, 3 runs (spin-polarised, cell with vacuum): from 16 min (32 atoms, 56 k-points, 13 steps) to 37 min (64 atoms, 28 k-points, 14 steps) on 16 vCPUs (AMD EPYC), summing to 86 min.", "r²SCAN relaxation in a fixed cell (128 atoms, 16 k-points, spin-polarised, cell with vacuum, 15 steps): 2.3 h on 32 vCPUs (Intel Xeon).", "r²SCAN single point, 7 runs (spin-polarised): from 1.8 min (16 atoms, 1,100 k-points) to 12 min (64 atoms, 60 k-points, cell with vacuum) on 16 vCPUs, summing to 55 min.", "r²SCAN single point (128 atoms, 30 k-points, spin-polarised, cell with vacuum): 33 min on 32 vCPUs (Intel Xeon).", "Together these used 133 vCPU-hours.", "These runs were for 4 cuts of its faces together."]}}